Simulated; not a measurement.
{"formula": "K4EuP2S8", "space_group": "Ibam", "property": "lattice thermal conductivity", "of": {"temperature_K": 600}, "method": {"name": "the phonons' Boltzmann equation with three-phonon, four-phonon and isotope scattering but none by spins, and wave-like tunnelling between branches, on forces from r²SCAN+rVV10", "program": "The DFT code, phono3py 4.13 and FourPhonon 1.3, with our own scripts for the force constants", "known_error": "In our tests near 300 K, some in PBEsol, crystals that were too anharmonic for this method or had imaginary modes came out at 0.3 to 4 times the measured value."}, "notes": ["The forces are those of the ferromagnetic state that was calculated, at 0 K. Heat that the spins carry is left out, and so is their scattering of phonons. That scattering would lower the lattice's part, above all where the spins are disordered. In our test at 300 K, MnF₂, MnO and MnTe, and NiO and Fe₂O₃ with a U, came out at 0.7 to 1.4 times their measured conductivities, but Cr₂O₃ at 3.4 times.", "An element's sites are numbered in the order in which the structure lists them.", "Wavevectors q are in the reciprocal axes of the conventional cell. After ≡ comes the shortest equivalent one.", "The remaining notes are on the crystal's structure and ground state.", "r²SCAN can make the volume of a compound of divalent Eu 5% too small.", "r²SCAN puts europium's filled 4f states too high, so the real gap may be much wider than r²SCAN's.", "r²SCAN+rVV10 can choose the wrong magnetic order, or give one to a crystal that really has none."], "caution": "Some of these results are doubtful; see the notes after them.", "values": {"conductivity_W_per_m_K": null}, "structure": {"cell": {"a": 8.722, "b": 17.993, "c": 9.676}, "sites": [["K", "8g", 0, 0.2425, 0.25], ["K", "8j", 0.122, 0.4175, 0], ["Eu", "4a", 0, 0, 0.25], ["P", "8j", 0.2042, 0.1292, 0], ["S", "8j", 0.0267, 0.8949, 0], ["S", "8j", 0.2457, 0.2403, 0], ["S", "16k", 0.2026, 0.4195, 0.3289]], "relaxed_in": "r²SCAN+rVV10", "starting_structure": "a measured one from the Crystallography Open Database"}, "ground_state": {"method": "r²SCAN+rVV10", "program": "dft", "energy_above_hull_meV_per_atom": 0, "magnetic_order": "ferromagnetic", "kind_of_order_is_decided_in_this_method": false}, "notes_on_the_results": {"notes": ["The conductivity isn't settled, since at 600 K the calculated widths of its phonons are on average 14.6% of their frequencies, and we trust this perturbation theory only up to 8%. Without four-phonon scattering, whose calculated rates are unsure once they are so high, the mean width would be 8.1%. The fitted force constants give no imaginary phonon.", "The solution itself came to 0.40 W/(m K), as a mean over directions. That and the figures below may be far off, and count as no values. In our tests, crystals that were too anharmonic mostly came out at 0.4 to 0.9 times their measured conductivities, but CuI at 4 times. The force constants were fitted to the forces in 48 randomly displaced supercells, with Born charges found by perturbation theory with PBEsol+U, on the crystal as relaxed in that, with a U of 8.8 eV on Eu.", "By direction, the solution came to 0.41 W/(m K) along a, 0.32 along b and 0.48 along c.", "The heat capacity is 1.58 MJ/(m³ K). In displacements as large as classical thermal motion's, the cubic forces are 28% of the harmonic ones. The strongest bonds set that figure, which says little of a loosely held atom. Over all the modes, most of which carry little heat, the phonons' widths are on average 14.6% of their frequencies, and would be 8.1% without four-phonon scattering. Four-phonon collisions make 29% of the scattering of those that carry the heat.", "Half of the heat is carried by phonons below 30 cm⁻¹, and nine tenths below 118, in a spectrum that reaches 596 and whose widest gap runs from 279 to 421. Half is carried by free paths of over 5.4 nm, in modes that hold 0.35% of the heat capacity. Half is carried by phonons that are faster than 2.2 km/s, and half by those that live longer than 2.1 ps. These medians follow whichever modes still carry the heat, so more scattering can raise them.", "By frequency, in steps of 20 cm⁻¹ from zero, the shares of the heat are 17, 50, 10, 4, 5, 5, 2, 2 and 0%, with 5% above 180. By branch, counted from the lowest at each wavevector, the first 6 carry 23, 25, 23, 2, 2 and 1%, and the other 84 together 24%.", "These are the 8 modes with the largest shares of the heat on this mesh of 210 wavevectors, each with its number of equivalent wavevectors, its frequency, speed and lifetime, and their joint share: branch 3 at q = (1/7, 0, 0), ×2, 24 cm⁻¹, 4.3 km/s, 5.2 ps, 5.2%; branch 3 at q = (1/7, 0, 1/5), ×4, 38 cm⁻¹, 3.8 km/s, 2.1 ps, 3.5%; branch 3 at q = (0, 0, 1/5), ×2, 29 cm⁻¹, 4.1 km/s, 2.6 ps, 3.3%; branch 2 at q = (1/7, 0, 1/5), ×4, 22 cm⁻¹, 2.4 km/s, 4.4 ps, 2.9%; branch 2 at q = (1/7, 1/3, 1/5), ×8, 27 cm⁻¹, 2.4 km/s, 2.5 ps, 2.9%; branch 2 at q = (0, 0, 1/5), ×2, 19 cm⁻¹, 2.6 km/s, 5.3 ps, 2.8%; branch 1 at q = (1/7, 0, 0), ×2, 11 cm⁻¹, 1.9 km/s, 13 ps, 2.6%; branch 2 at q = (0, 1/3, 0), ×2, 15 cm⁻¹, 2.4 km/s, 7.1 ps, 2.6%. The modes nearest Γ also stand for the longer waves that the mesh misses, so their shares, and those of the lowest frequencies, depend on the mesh. The four-phonon rates are sampled at random, so the lifetime and share of a mode that is scattered mostly that way can be far off.", "It would be 24% higher without four-phonon scattering, the same with one isotope of each element, and the same by relaxation times, which treat every collision as resisting the flow. Tunnelling between modes gives 64% of it, or 0.26 W/(m K), which is left out of the shares of the heat above. Our own correction for the longest sound waves, which phono3py's mesh samples poorly, gives 7% of the conductivity. In grains of 100 nm, whose walls scatter every phonon, it is 0.39 W/(m K), or 98% as much. That includes 0.26 W/(m K) of tunnelling, which was calculated again with the walls' scattering added to the modes' widths. Of the heat in those grains, tunnelling aside, half is carried below 33 cm⁻¹ and nine tenths below 122, and the lowest three branches carry 69%. With tunnelling, the conductivity within such a grain is 0.40 W/(m K) along a, 0.31 along b and 0.47 along c. Tunnelling isn't calculated again for the mean values without four-phonon scattering and with one isotope of each element, but is held at 0.26 W/(m K).", "By the fitted force constants, the lowest optical mode at Γ is 48 cm⁻¹, moving the atoms mostly along a, with 46% of its kinetic energy on K (41% on K1), 36% on S (21% on S2 and 12% on S3) and 17% on Eu; and the lowest mode of the waves that double the cell, at the zone-boundary point q = (0, 0, 1) ≡ (0, 1, 0), is 18 cm⁻¹, with 52% of its kinetic energy on S (32% on S2 and 17% on S3) and 40% on K (37% on K1). Under 40 cm⁻¹ the fit can be off by tens of cm⁻¹, and can hide a weak instability. A mode can be low because its atoms are heavy, so these shares needn't show which atom is held most loosely.", "At 600 K its phonons are strongly damped. Heat then also shifts their frequencies, which is left out, and can change the value by a third or more.", "In its harmonic spectrum, by frozen waves, a mode at Γ or on the zone's boundary is too soft, beside the calculation's noise, to be sure of its frequency or that it's real.", "The remaining notes are on the crystal's structure and ground state.", "The magnetic order is undecided, since the lowest states are too close to rank with confidence."]}, "run_times": {"this_property": ["Drawing of randomly displaced supercells: 2 s on 4 vCPUs (AMD EPYC).", "r²SCAN+rVV10 single point, 52 runs (spin-polarised): from 32 s (90 atoms, 2 k-points) to 5.2 min (150 atoms, 2×2×2 k-mesh) on 16 vCPUs (AMD EPYC), summing to 61 min.", "PBEsol+U single point (30 atoms, 16 k-points, spin-polarised): 29 s on 4 vCPUs (AMD EPYC).", "PBEsol+U single point (30 atoms, 48 k-points, spin-polarised): 19 s on 16 vCPUs (AMD EPYC).", "PBEsol+U relaxation (30 atoms, 16 k-points, spin-polarised, 5 steps): 22 s on 16 vCPUs (AMD EPYC).", "PBEsol+U single point with band energies, 2 runs (30 atoms, 48 k-points, spin-polarised): 29 s (bands at 19 k-points) and 51 s (bands at 48 k-points) on 16 vCPUs (AMD EPYC).", "PBEsol+U DFPT permittivity and Born charges with their ground state (30 atoms, 3×3×3 k-mesh, further k-points of its own for the field's response, spin-polarised): 99 s on 16 vCPUs (AMD EPYC).", "phono3py and FourPhonon, phonon Boltzmann transport with three-phonon scattering and randomly sampled four-phonon processes, after a fit of force constants to given forces (30 atoms, 210 three-phonon q-points): 5.4 min on 16 vCPUs (AMD EPYC).", "Together these used 19 vCPU-hours."]}}